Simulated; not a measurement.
{"formula": "In3Sb5O12", "space_group": "I-43m", "property": "effective masses", "method": {"name": "r²SCAN without spin–orbit coupling or phonons, as the bare bands' conductivity masses, averaged over each edge's carriers at 300 K", "program": "The DFT code and BoltzTraP2 26.3.1", "known_error": "We have no test on bands as narrow as its holes', whose masses depend strongly on the functional, and whose real carriers often hop as small polarons, while in our tests the electrons' masses of 12 semiconductors were 8% off HSE06's."}, "notes": ["The distance to the next band is the least at one k-point, among the states within 0.1 eV of the edge.", "Coordinates of k are in the reciprocal axes of the conventional cell.", "The remaining notes are on the crystal's structure and ground state.", "The gap in r²SCAN is typically 20 to 30% too narrow, by our tests."], "values": {"electron_mass_mₑ": 1.1, "electron_density_of_states_mass_mₑ": 1.2, "effective_density_of_conduction_states_at_300_K_per_cm3": 3.3e+19, "conduction_bottom_at": "Γ", "distance_to_the_next_conduction_band_eV": 0.79, "hole_mass_mₑ": 4.3, "hole_density_of_states_mass_mₑ": 10, "effective_density_of_valence_states_at_300_K_per_cm3": 8.2e+20, "valence_top_at": "near k = (0.2, 0.2, 0)", "distance_to_the_next_valence_band_eV": 0.0}, "structure": {"cell": {"a": 10.582}, "sites": [["In", "12d", 0.25, 0.5, 0], ["Sb", "8c", 0.2412, 0.2412, 0.2412], ["Sb", "12e", 0.2836, 0, 0], ["O", "24g", 0.1027, 0.1027, 0.4028], ["O", "24g", 0.138, 0.138, 0.6607]], "relaxed_in": "r²SCAN", "starting_structure": "a calculated one from the Materials Project"}, "ground_state": {"method": "r²SCAN", "program": "dft", "energy_above_hull_meV_per_atom": 6, "magnetic_order": "none"}, "run_times": {"this_property": ["r²SCAN single point with band energies, 3 runs (40 atoms, 3×3×3 k-mesh): from 20 s (bands at 1 k-point) to 87 s (bands at 65 k-points) on 4 vCPUs, summing to 2.4 min.", "r²SCAN single point with band energies, 3 runs (40 atoms, 3×3×3 k-mesh): from 52 s (bands at 108 k-points) to 2.7 min (bands at 320 k-points) on 16 vCPUs, summing to 5.6 min.", "BoltzTraP2, band interpolation and Boltzmann transport (40 atoms, 7 bands, 155 irreducible k-points): 5 s on 4 vCPUs (AMD EPYC).", "Together these used 1.7 vCPU-hours."]}}